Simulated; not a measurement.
{"material": "amorphous Al₂Sn₂O₇ on monolayer WSe₂", "family": "amorphous insulators on monolayer channels", "design": {"channel": "WSe2", "host": "Sn", "guest": "Al", "share": 0.5, "nitrogen": 0}, "what": "one cell of amorphous Al₂Sn₂O₇", "formula": "Al22Sn22O77", "method": "Quenched from the melt with the learned potential PET-MAD, which also gave the vibrations, and relaxed with its cell in r²SCAN (our DFT code). The gap with vibrations is from one snapshot, so its difference from the gap at rest is noisy. A gap is at Γ. It passes over one filled level for every 20 anions, and up to as many empty ones that are spread over fewer than ten atoms. The optical permittivity is from r²SCAN in VASP.", "check_against_measurements": {"summary": "This method failed its check, against 20 barriers for holes by photoemission on MoS₂ and WS₂ of one or more layers. A change of insulator was 1.31 eV off (root mean square), where 0.5 was allowed and predicting no change gives 1.28. The values were 1.0 eV off, and the worst, one each of TiO₂ and ZnO, 2.5 eV. Three changes of channel on silica were 0.95 eV off, against 0.57. Six conduction edges by internal photoemission were from 0.4 eV too low to 1.4 eV too high. These figures are from before hydrogen was tethered to the anions in the melt. The channel's gap, which the barrier for electrons subtracts, is unchecked, as are the density, the permittivity and the bonds.", "properties": {}}, "caveats": ["By our own rule, a cell is partly crystallised if its cations' strongest Bragg peak is over half a perfect crystal's. Glassy ones have 0.15 to 0.4 of it, and some lie between.", "The hybrid's gaps of these glasses can miss those of real films by about 2 eV either way. Silica's is 9.9 eV against a measured 8.9 (Afanas'ev and Stesmans, 2000)."], "quench_ps": 13.8, "partly_crystallised": false, "density_g_cm3": 4.742, "optical_permittivity_zz": 3.312, "gap_ev": {"r2scan": 2.286, "hse06": 3.368, "dielectric_dependent_pbe0": 4.617, "dielectric_dependent_pbe0_with_vibrations": 4.438}, "cations": {"Al": {"anions_around": 4.455, "median_bond_angstrom": 1.799}, "Sn": {"anions_around": 5.5, "median_bond_angstrom": 2.051}}, "largest_force_left_ev_angstrom": 0.03, "structure_from_learned_potential": {"lattice_angstrom": [[11.669, 0.0, 0.0], [0.0, 11.669, 0.0], [0.0, 0.0, 11.669]], "sites_fractional": [["O", 0.6207, 0.3771, 0.3029], ["Al", 0.0068, 0.749, 0.0383], ["Sn", 0.2564, 0.5522, 0.6736], ["Al", 0.6092, 0.8802, 0.8863], ["Sn", 0.1143, 0.2642, 0.6055], ["O", 0.5675, 0.6339, 0.7025], ["O", 0.8715, 0.0353, 0.3103], ["O", 0.8691, 0.688, 0.0315], ["O", 0.5721, 0.4778, 0.5052], ["Sn", 0.3784, 0.674, 0.2666], ["O", 0.5188, 0.4232, 0.093], ["Sn", 0.916, 0.1434, 0.1719], ["O", 0.6771, 0.905, 0.0964], ["O", 0.2315, 0.8872, 0.0564], ["Sn", 0.345, 0.4532, 0.0909], ["Al", 0.5564, 0.9139, 0.1903], ["O", 0.1739, 0.6745, 0.5822], ["Al", 0.9065, 0.3809, 0.0767], ["O", 0.758, 0.6074, 0.3877], ["Sn", 0.776, 0.3865, 0.8271], ["O", 0.3618, 0.0273, 0.6275], ["O", 0.6888, 0.1944, 0.4187], ["O", 0.4985, 0.776, 0.1846], ["O", 0.8143, 0.3951, 0.4268], ["O", 0.2494, 0.4401, 0.95], ["O", 0.3095, 0.294, 0.1501], ["Sn", 0.73, 0.03, 0.4349], ["O", 0.2055, 0.1769, 0.4782], ["Sn", 0.0899, 0.976, 0.0534], ["O", 0.0769, 0.089, 0.1806], ["O", 0.2309, 0.3892, 0.5924], ["O", 0.1138, 0.3401, 0.3163], ["Sn", 0.6309, 0.2912, 0.1422], ["O", 0.1105, 0.6527, 0.007], ["O", 0.403, 0.4536, 0.7171], ["O", 0.2687, 0.7438, 0.3601], ["O", 0.382, 0.6234, 0.1041], ["O", 0.6143, 0.93, 0.329], ["Al", 0.9568, 0.3602, 0.3625], ["Sn", 0.5027, 0.1134, 0.6416], ["O", 0.1899, 0.9172, 0.4999], ["O", 0.6087, 0.3651, 0.8773], ["Sn", 0.2518, 0.2434, 0.3197], ["Al", 0.4704, 0.571, 0.7924], ["Sn", 0.4138, 0.3952, 0.5447], ["O", 0.6033, 0.9986, 0.5583], ["Al", 0.8038, 0.6629, 0.8944], ["Al", 0.3909, 0.8156, 0.7341], ["Sn", 0.8043, 0.2742, 0.548], ["O", 0.349, 0.6685, 0.774], ["O", 0.9906, 0.5082, 0.3311], ["O", 0.3189, 0.914, 0.8287], ["O", 0.9775, 0.2784, 0.4986], ["Al", 0.2503, 0.784, 0.5014], ["O", 0.0397, 0.2961, 0.7549], ["O", 0.5078, 0.2471, 0.5362], ["Sn", 0.2731, 0.0808, 0.8131], ["Al", 0.9147, 0.6096, 0.4154], ["O", 0.4531, 0.9833, 0.1138], ["O", 0.747, 0.4002, 0.0665], ["O", 0.6226, 0.1582, 0.7522], ["O", 0.0127, 0.8615, 0.9335], ["Al", 0.7447, 0.0286, 0.0365], ["Al", 0.5032, 0.6933, 0.0424], ["O", 0.7624, 0.9175, 0.717], ["Al", 0.5398, 0.2309, 0.8668], ["Al", 0.1104, 0.4763, 0.2406], ["O", 0.5034, 0.5771, 0.9343], ["O", 0.3101, 0.0989, 0.2652], ["O", 0.8954, 0.021, 0.0466], ["O", 0.028, 0.8397, 0.6652], ["O", 0.8969, 0.7017, 0.7869], ["O", 0.3929, 0.3296, 0.3824], ["Sn", 0.9834, 0.184, 0.8705], ["O", 0.3586, 0.5582, 0.5226], ["Sn", 0.0918, 0.504, 0.9393], ["Al", 0.6237, 0.4976, 0.9965], ["O", 0.2554, 0.5161, 0.2335], ["O", 0.9568, 0.2446, 0.0275], ["O", 0.9844, 0.738, 0.3872], ["O", 0.8028, 0.8745, 0.4435], ["O", 0.3385, 0.079, 0.9716], ["Al", 0.6852, 0.4732, 0.4006], ["O", 0.6429, 0.6382, 0.0814], ["Al", 0.2316, 0.0436, 0.5514], ["Al", 0.7623, 0.0822, 0.7613], ["O", 0.6351, 0.765, 0.5363], ["Al", 0.3609, 0.9233, 0.9934], ["O", 0.4823, 0.8241, 0.9597], ["Al", 0.6427, 0.8734, 0.6379], ["O", 0.7686, 0.3903, 0.6609], ["O", 0.5307, 0.2029, 0.016], ["O", 0.0143, 0.8449, 0.1585], ["O", 0.5232, 0.6654, 0.3715], ["Sn", 0.9226, 0.8791, 0.7868], ["O", 0.7154, 0.7808, 0.9195], ["O", 0.7263, 0.5401, 0.8819], ["Sn", 0.0171, 0.6717, 0.6585], ["O", 0.6845, 0.0155, 0.8997], ["O", 0.3856, 0.7843, 0.5822], ["O", 0.5287, 0.1878, 0.2419], ["O", 0.9267, 0.4398, 0.9222], ["Sn", 0.9218, 0.8649, 0.303], ["O", 0.1219, 0.0895, 0.9131], ["O", 0.9329, 0.5736, 0.5585], ["O", 0.4122, 0.1907, 0.7816], ["Al", 0.5445, 0.261, 0.375], ["O", 0.8141, 0.2203, 0.8385], ["O", 0.8997, 0.3059, 0.2294], ["Al", 0.7401, 0.7565, 0.086], ["O", 0.1649, 0.1099, 0.6789], ["O", 0.7855, 0.7747, 0.2333], ["O", 0.1078, 0.5543, 0.765], ["Sn", 0.6766, 0.7641, 0.369], ["O", 0.913, 0.0467, 0.7952], ["Sn", 0.5071, 0.6474, 0.5469], ["Sn", 0.3995, 0.144, 0.1243], ["O", 0.04, 0.4541, 0.108], ["O", 0.5378, 0.8731, 0.7484], ["O", 0.8012, 0.1132, 0.5996], ["O", 0.7387, 0.1526, 0.1268]]}, "structure_after_r2scan": {"lattice_angstrom": [[11.282, -0.254, -0.198], [-0.254, 11.925, -0.303], [-0.198, -0.303, 11.565]], "sites_fractional": [["O", 0.6212, 0.3738, 0.3074], ["Al", 0.0193, 0.7645, 0.0424], ["Sn", 0.2458, 0.5445, 0.66], ["Al", 0.605, 0.8762, 0.8854], ["Sn", 0.1138, 0.2479, 0.603], ["O", 0.5666, 0.6413, 0.6973], ["O", 0.8814, 0.0418, 0.3205], ["O", 0.875, 0.7005, 0.032], ["O", 0.5693, 0.4845, 0.5027], ["Sn", 0.373, 0.6677, 0.2577], ["O", 0.5237, 0.4247, 0.0943], ["Sn", 0.9188, 0.1559, 0.1884], ["O", 0.6846, 0.9047, 0.1021], ["O", 0.2282, 0.8997, 0.0565], ["Sn", 0.3465, 0.4382, 0.0932], ["Al", 0.5569, 0.9112, 0.1904], ["O", 0.1627, 0.666, 0.5739], ["Al", 0.9157, 0.3835, 0.0852], ["O", 0.7598, 0.6083, 0.3787], ["Sn", 0.7771, 0.3837, 0.8359], ["O", 0.3543, 0.0222, 0.6131], ["O", 0.69, 0.1896, 0.4189], ["O", 0.4876, 0.7771, 0.1788], ["O", 0.816, 0.4014, 0.4395], ["O", 0.2418, 0.4299, 0.9515], ["O", 0.3059, 0.2799, 0.1412], ["Sn", 0.7371, 0.0304, 0.4415], ["O", 0.1912, 0.1588, 0.4674], ["Sn", 0.0913, 0.994, 0.0633], ["O", 0.0908, 0.1163, 0.1992], ["O", 0.2208, 0.3811, 0.5806], ["O", 0.1162, 0.3397, 0.3218], ["Sn", 0.6374, 0.2952, 0.1437], ["O", 0.1177, 0.6664, 0.0023], ["O", 0.3992, 0.4545, 0.7075], ["O", 0.2529, 0.7294, 0.3458], ["O", 0.3738, 0.6111, 0.0934], ["O", 0.6176, 0.9251, 0.3324], ["Al", 0.9591, 0.3685, 0.3762], ["Sn", 0.497, 0.1176, 0.6318], ["O", 0.1689, 0.905, 0.4781], ["O", 0.6047, 0.3646, 0.8762], ["Sn", 0.2307, 0.2187, 0.3025], ["Al", 0.4696, 0.5744, 0.7837], ["Sn", 0.4099, 0.3933, 0.5359], ["O", 0.5993, 0.0002, 0.5562], ["Al", 0.8011, 0.6699, 0.8931], ["Al", 0.3811, 0.8076, 0.7272], ["Sn", 0.7994, 0.2754, 0.5499], ["O", 0.3437, 0.6644, 0.7654], ["O", 0.0064, 0.5112, 0.3525], ["O", 0.3047, 0.9053, 0.8168], ["O", 0.9733, 0.2756, 0.4983], ["Al", 0.2306, 0.7747, 0.4874], ["O", 0.0523, 0.2898, 0.7561], ["O", 0.5164, 0.2535, 0.5399], ["Sn", 0.2672, 0.0703, 0.8052], ["Al", 0.92, 0.6171, 0.4176], ["O", 0.4639, 0.982, 0.1046], ["O", 0.7541, 0.4023, 0.068], ["O", 0.6171, 0.1491, 0.7585], ["O", 0.0119, 0.8733, 0.9413], ["Al", 0.749, 0.0273, 0.0434], ["Al", 0.4959, 0.6894, 0.0362], ["O", 0.7632, 0.9237, 0.7139], ["Al", 0.5336, 0.2301, 0.8649], ["Al", 0.1221, 0.4747, 0.2578], ["O", 0.5036, 0.5731, 0.9271], ["O", 0.3169, 0.0878, 0.2562], ["O", 0.9064, 0.0296, 0.0619], ["O", 0.0436, 0.8427, 0.6799], ["O", 0.8926, 0.7136, 0.7876], ["O", 0.3863, 0.308, 0.3801], ["Sn", 0.9923, 0.1961, 0.8798], ["O", 0.3487, 0.5494, 0.5117], ["Sn", 0.0964, 0.5136, 0.9442], ["Al", 0.6235, 0.5002, 0.9964], ["O", 0.275, 0.5052, 0.2446], ["O", 0.9688, 0.2488, 0.0428], ["O", 0.9948, 0.7406, 0.3868], ["O", 0.8144, 0.8812, 0.4512], ["O", 0.3537, 0.0685, 0.957], ["Al", 0.6884, 0.4766, 0.4062], ["O", 0.6413, 0.6432, 0.0842], ["Al", 0.2168, 0.0308, 0.5379], ["Al", 0.763, 0.0834, 0.7671], ["O", 0.6335, 0.7688, 0.5327], ["Al", 0.3595, 0.9186, 0.9843], ["O", 0.4734, 0.8151, 0.952], ["Al", 0.6342, 0.8801, 0.6345], ["O", 0.7687, 0.3874, 0.6692], ["O", 0.5331, 0.2076, 0.0137], ["O", 0.0249, 0.8629, 0.1685], ["O", 0.5205, 0.6619, 0.3631], ["Sn", 0.9255, 0.8882, 0.7888], ["O", 0.7084, 0.779, 0.9199], ["O", 0.7353, 0.5386, 0.8888], ["Sn", 0.0164, 0.6771, 0.6698], ["O", 0.6868, 0.0098, 0.904], ["O", 0.3741, 0.7789, 0.5724], ["O", 0.5363, 0.1852, 0.2362], ["O", 0.9376, 0.4268, 0.9266], ["Sn", 0.938, 0.8729, 0.3179], ["O", 0.1298, 0.1001, 0.9223], ["O", 0.912, 0.5932, 0.5628], ["O", 0.4004, 0.1916, 0.773], ["Al", 0.5432, 0.256, 0.3734], ["O", 0.8164, 0.2224, 0.8454], ["O", 0.8958, 0.3174, 0.2374], ["Al", 0.7443, 0.7613, 0.0891], ["O", 0.1528, 0.0944, 0.6698], ["O", 0.7938, 0.7803, 0.2384], ["O", 0.1032, 0.5549, 0.7646], ["Sn", 0.6814, 0.7631, 0.3677], ["O", 0.9171, 0.0527, 0.8065], ["Sn", 0.5008, 0.6478, 0.5389], ["Sn", 0.4046, 0.137, 0.118], ["O", 0.0476, 0.4701, 0.1204], ["O", 0.5311, 0.872, 0.7451], ["O", 0.8046, 0.119, 0.6045], ["O", 0.7427, 0.1551, 0.1294]]}, "run_times": ["r²SCAN and HSE06 on the channel in our DFT code, 2 runs (3 to 12 atoms): 24 to 45 s each on 16 vCPUs (AMD EPYC, Intel Xeon).", "melt, quench and vibrations of the glass with PET-MAD, 6 runs (121 atoms): 2,527 to 3,013 s each on 4 vCPUs (AMD EPYC).", "r²SCAN relaxation of the glass in our DFT code, 6 runs (121 atoms): 102 to 208 s each on 16 vCPUs (AMD EPYC, Intel Xeon).", "levels of the glass in our DFT code, once with HSE06 and twice with dielectric-dependent PBE0, 6 runs (121 atoms): 276 to 430 s each on 16 vCPUs (AMD EPYC, Intel Xeon).", "melt and quench of the film with PET-MAD, 16 runs (144 atoms): 839 to 2,381 s each on 4 vCPUs (AMD EPYC, Intel Xeon).", "relaxation of the sheet on the film with PET-MAD and D3, 16 runs (180 atoms): 289 to 838 s each on 4 vCPUs (AMD EPYC, Intel Xeon).", "r²SCAN+rVV10 relaxation of the stack in our DFT code, 16 runs (180 atoms): 81 to 252 s each on 16 vCPUs (AMD EPYC, Intel Xeon)."]}